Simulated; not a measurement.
{"material": "HfO2 with Ti on 6.25% of the cation sites, stress-free", "wanted": "its permittivity, stiffness and piezoelectric constants", "series": ["Fluorite oxides with 2 Ti on cation sites, in a cell of 32 formula units, stress-free: the host changes", "HfO2 with 2 X on cation sites, in a cell of 32 formula units, stress-free: the element X changes", "HfO2 with n Ti on cation sites, in a cell of 32 formula units, stress-free: the number n changes"], "method": "Plane-wave PAW DFT in our DFT code, at 0 K, in a neutral periodic cell of 32 formula units, Hf30Ti2O64, with a smooth cutoff centred at 570 eV (510 in HSE06). Structures were searched with the learned potential PET-MAD, and relaxed on the forces of r²SCAN+rVV10. The cations are in one fixed quasi-random arrangement. The search for the tetragonal phase leans against forms in which Hf and Zr lose their eighth bond, so such a form can lie lower. The cell's edges are relaxed and its angles held, but for the monoclinic one. Values in r²SCAN, PBEsol, LDA and HSE06 are each relaxed again in that functional, on its own lattice. Gaps are between the last filled and the first empty level on four k-points that include Γ, after a search for lower electronic states. Optical permittivities and Born charges are by perturbation theory, on k-points that our DFT code refines. The ions' harmonic response, the stiffness and the Berry phases are by finite differences on the k-point (¼, ¼, ¼), and in HSE06 on those four points.", "definitions": "Permittivities are relative and at fixed strain, stiffnesses are at fixed field, and piezoelectric constants are the proper ones. All are those of one domain, with no part from moving walls, hopping defects or a change of phase. Axes 1, 2 and 3 are x, y and z, which lie along or near each cell's a, b and c. In the polar phase a is the long axis, and c points along the polarisation as counted from the fluorite structure. The tetragonal phase has a cell like the fluorite's, and its fourfold axis is that of its largest shift, which is usually a. d33f is along c, with the plane across it clamped. A mean is a third of the trace. The effective polar frequency is that at which one vibration with all the Born charges' strength would give the ions' part of the permittivity. The shifts are means along axis 3, for a field or a strain along it, and linearity is tested only there. Coordinations are Hoppe's effective ones.", "known_errors": ["Mean errors of r²SCAN+rVV10 against measurements at room temperature, with marks that were set beforehand: monoclinic and polar fluorites' static permittivity, 17% on 4 values (mark 25%); bulk yttria-stabilised zirconia's static permittivity, 21% on 4 values (mark 20%) and 44% on 1 change with doping, which misses; doped tetragonal and cubic films' static permittivity, 41% on 6 values (mark 25%), which misses; yttria-stabilised zirconia's optical permittivity, 9% on 1 value (mark 10%).", "For HfO2 and its alloys alone, the sizes were off by these amounts: static permittivity −31 to +145% (8 values).", "For ZrO2 and its alloys alone, the sizes were off by these amounts: static permittivity −11 to +27% (6 values); optical permittivity +9% (1 value).", "Laboratories differ by up to about half on these permittivities. Stiffnesses, piezoelectric constants, strained films and uncompensated vacancies weren't checked against measurements.", "Against denser k-meshes, in one or two doped cells, the semilocal permittivities, stiffnesses and e33 moved by 0.2% at most, and the shears' e by under 2%, but the one k-point splits tetragonal HfO2's two equal principal values by up to 6%.", "In 16 polar cells VASP, along our DFT code's patterns of shifts, differed on average by 2.9% in the ions' part of ε33, 3.7% in e33 and 0.6% in C33.", "In 3 doped hafnias, the standard deviation between two or three quasi-random arrangements was 0 to 2% in the monoclinic phase's mean static permittivity, 1 to 5% in the polar one's, 18 to 39% in the tetragonal one's and 7 to 43% in e33.", "In 5 doped zirconias, the standard deviation between two or three quasi-random arrangements was 0 to 1% in the monoclinic phase's mean static permittivity, 1 to 10% in the polar one's, 2 to 7% in the tetragonal one's and 3 to 32% in e33."], "doubts": ["Some of these results are doubtful; see the notes after them."], "phases": {"polar orthorhombic (Pca2₁)": {"mean_static_permittivity": {"r²SCAN+rVV10": 23.0, "r²SCAN": 24.1, "PBEsol": 24.5, "LDA": 22.8, "HSE06": 23.2}, "static_permittivity_11_22_33": {"r²SCAN+rVV10": [20.3, 25.2, 23.5], "r²SCAN": [20.9, 26.4, 24.9], "PBEsol": [21.7, 27.3, 24.4], "LDA": [20.5, 25.6, 22.4], "HSE06": [20.1, 25.0, 24.6]}, "mean_optical_permittivity": {"r²SCAN+rVV10": 4.87, "r²SCAN": 4.84, "PBEsol": 5.29, "LDA": 5.32, "HSE06": 4.51}, "e33_C_per_m2": {"r²SCAN+rVV10": -1.55, "r²SCAN": -1.6, "PBEsol": -1.48, "LDA": -1.51, "HSE06": -1.71}, "e31_C_per_m2": {"r²SCAN+rVV10": -2.16, "r²SCAN": -2.78, "PBEsol": -2.09, "LDA": -1.57, "HSE06": -2.98}, "e32_C_per_m2": {"r²SCAN+rVV10": -1.74, "r²SCAN": -1.92, "PBEsol": -1.68, "LDA": -1.52, "HSE06": -1.93}, "e15_C_per_m2": {"r²SCAN+rVV10": -0.38, "r²SCAN": -0.51, "PBEsol": -0.37, "LDA": -0.25, "HSE06": -0.56}, "e24_C_per_m2": {"r²SCAN+rVV10": 0.65, "r²SCAN": 0.59, "PBEsol": 0.7, "LDA": 0.76, "HSE06": 0.46}, "d33_pm_per_V": {"r²SCAN+rVV10": -2.1, "r²SCAN": -1.9, "PBEsol": -2.0, "LDA": -2.4, "HSE06": -2.3}, "d31_pm_per_V": {"r²SCAN+rVV10": -4.4, "r²SCAN": -7.3, "PBEsol": -4.4, "LDA": -2.3, "HSE06": -9.0}, "d32_pm_per_V": {"r²SCAN+rVV10": -2.1, "r²SCAN": -2.1, "PBEsol": -2.1, "LDA": -2.0, "HSE06": -1.9}, "d15_pm_per_V": {"r²SCAN+rVV10": -4.1, "r²SCAN": -6.3, "PBEsol": -4.4, "LDA": -2.6, "HSE06": -7.6}, "d24_pm_per_V": {"r²SCAN+rVV10": 6.7, "r²SCAN": 6.1, "PBEsol": 7.9, "LDA": 8.1, "HSE06": 4.5}, "d33f_pm_per_V": {"r²SCAN+rVV10": -3.9, "r²SCAN": -4.08, "PBEsol": -3.88, "LDA": -3.79, "HSE06": -4.42}, "C11_C22_C33_GPa": {"r²SCAN+rVV10": [379, 410, 401], "r²SCAN": [329, 401, 397], "PBEsol": [363, 390, 383], "LDA": [416, 414, 400], "HSE06": [300, 401, 396]}, "C23_C13_C12_GPa": {"r²SCAN+rVV10": [127, 103, 141], "r²SCAN": [120, 83, 117], "PBEsol": [124, 103, 137], "LDA": [136, 127, 164], "HSE06": [116, 68, 105]}, "C44_C55_C66_GPa": {"r²SCAN+rVV10": [96, 93, 138], "r²SCAN": [93, 82, 131], "PBEsol": [88, 86, 130], "LDA": [94, 98, 142], "HSE06": [93, 76, 127]}, "Hill_bulk_and_shear_moduli_GPa": {"r²SCAN+rVV10": [214, 118], "r²SCAN": [195, 112], "PBEsol": [207, 110], "LDA": [231, 118], "HSE06": [183, 110]}, "gap_eV": {"r²SCAN+rVV10": 3.38, "r²SCAN": 3.38, "PBEsol": 3.0, "LDA": 3.02, "HSE06": 4.77}, "lattice_constants_A": {"r²SCAN+rVV10": [5.222, 4.999, 5.03], "r²SCAN": [5.242, 5.011, 5.047], "PBEsol": [5.219, 4.999, 5.028], "LDA": [5.17, 4.958, 4.982], "HSE06": [5.246, 5.015, 5.049]}, "what_explains_them_in_r²SCAN+rVV10": {"volume_per_cation_site_A3": 32.82, "density_g_per_cm3": 10.236, "by_element": {"Ti": {"coordination": 6.0, "bond_A": 2.022, "bader_charge_e": 2.36, "mean_born_charge_e": 5.18, "shift_against_O_pm_per_MV_per_cm": 1.04, "shift_against_O_pm_per_percent_of_strain": -1.55}, "Hf": {"coordination": 6.8, "bond_A": 2.129, "bader_charge_e": 2.73, "mean_born_charge_e": 5.23, "shift_against_O_pm_per_MV_per_cm": 0.71, "shift_against_O_pm_per_percent_of_strain": -1.07}, "O": {"coordination": 3.4, "bond_A": 2.12, "bader_charge_e": -1.35, "mean_born_charge_e": -2.61}}, "largest_shear_stress_that_the_held_shape_leaves_GPa": 0.4, "anions'_mean_polar_shift_A": 0.284, "effective_polar_frequency_per_cm": 302, "ions'_part_of_the_permittivity_33": {"linear": 18.7, "between fields of ±1 MV/cm": 18.7}, "with_the_ions_clamped": {"e33_C_per_m2": 0.64, "C33_GPa": 455}, "ions'_part_of_e33_C_per_m2": {"linear": -2.19, "between strains of ±0.5%": -2.2}}}, "tetragonal (P4₂/nmc)": {"mean_static_permittivity": {"r²SCAN+rVV10": 48.7, "r²SCAN": 49.1, "PBEsol": 50.3, "LDA": 49.9, "HSE06": 43.6}, "static_permittivity's_principal_values": {"r²SCAN+rVV10": [18.8, 58.0, 69.4], "r²SCAN": [18.6, 59.5, 69.3], "PBEsol": [20.6, 59.2, 71.1], "LDA": [20.1, 59.6, 70.1], "HSE06": [18.8, 53.0, 59.0]}, "mean_optical_permittivity": {"r²SCAN+rVV10": 4.82, "r²SCAN": 4.79, "PBEsol": 5.24, "LDA": 5.28, "HSE06": 4.49}, "gap_eV": {"r²SCAN+rVV10": 3.86, "r²SCAN": 3.86, "PBEsol": 3.42, "LDA": 3.4, "HSE06": 5.24}, "lattice_constants_A": {"r²SCAN+rVV10": [5.187, 5.045, 5.045], "r²SCAN": [5.211, 5.057, 5.058], "PBEsol": [5.178, 5.045, 5.045], "LDA": [5.115, 5.003, 5.003], "HSE06": [5.202, 5.057, 5.059]}, "share_of_Hf_and_Zr_with_eight_bonds_of_those_that_vacancies_allow": {"r²SCAN+rVV10": 0.7, "r²SCAN": 0.67, "PBEsol": 0.67, "LDA": 0.73, "HSE06": 0.67}, "no_value": {"r²SCAN+rVV10": "It's unstable against some strain, so nothing that rests on its stiffness is given."}, "what_explains_them_in_r²SCAN+rVV10": {"volume_per_cation_site_A3": 33.0, "density_g_per_cm3": 10.181, "by_element": {"Ti": {"coordination": 4.3, "bond_A": 1.883, "bader_charge_e": 2.33, "mean_born_charge_e": 5.04, "shift_against_O_pm_per_MV_per_cm": 1.69}, "Hf": {"coordination": 6.5, "bond_A": 2.128, "bader_charge_e": 2.74, "mean_born_charge_e": 5.27, "shift_against_O_pm_per_MV_per_cm": 2.83}, "O": {"coordination": 3.1, "bond_A": 2.11, "bader_charge_e": -1.36, "mean_born_charge_e": -2.63}}, "largest_shear_stress_that_the_held_shape_leaves_GPa": 1.1, "anions'_mean_tetragonal_shift_along_a_b_c_A": [0.3, 0.0, 0.04], "effective_polar_frequency_per_cm": 193, "ions'_part_of_the_permittivity_33": {"linear": 62.2, "between fields of ±1 MV/cm": 65.5}}}, "monoclinic (P2₁/c)": {"mean_static_permittivity": {"r²SCAN+rVV10": 18.5, "r²SCAN": 18.9, "PBEsol": 19.4, "LDA": 18.5, "HSE06": 18.4}, "static_permittivity's_principal_values": {"r²SCAN+rVV10": [14.8, 19.3, 21.4], "r²SCAN": [15.2, 19.6, 21.9], "PBEsol": [15.6, 20.1, 22.6], "LDA": [14.8, 19.3, 21.5], "HSE06": [15.0, 18.9, 21.3]}, "mean_optical_permittivity": {"r²SCAN+rVV10": 4.71, "r²SCAN": 4.67, "PBEsol": 5.09, "LDA": 5.13, "HSE06": 4.36}, "Hill_bulk_and_shear_moduli_GPa": {"r²SCAN+rVV10": [190, 102]}, "gap_eV": {"r²SCAN+rVV10": 3.35, "r²SCAN": 3.33, "PBEsol": 2.96, "LDA": 2.98, "HSE06": 4.7}, "lattice_constants_A": {"r²SCAN+rVV10": [5.252, 5.073, 5.165], "r²SCAN": [5.286, 5.096, 5.163], "PBEsol": [5.261, 5.08, 5.158], "LDA": [5.204, 5.031, 5.124], "HSE06": [5.293, 5.109, 5.154]}, "what_explains_them_in_r²SCAN+rVV10": {"angles_deg": [90.0, 90.0, 99.3], "volume_per_cation_site_A3": 33.95, "density_g_per_cm3": 9.895, "by_element": {"Ti": {"coordination": 5.8, "bond_A": 2.012, "bader_charge_e": 2.35, "mean_born_charge_e": 5.08, "shift_against_O_pm_per_MV_per_cm": 0.79}, "Hf": {"coordination": 6.7, "bond_A": 2.124, "bader_charge_e": 2.72, "mean_born_charge_e": 5.16, "shift_against_O_pm_per_MV_per_cm": 0.5}, "O": {"coordination": 3.4, "bond_A": 2.117, "bader_charge_e": -1.35, "mean_born_charge_e": -2.58}}, "effective_polar_frequency_per_cm": 340, "ions'_part_of_the_permittivity_33": {"linear": 14.5, "between fields of ±1 MV/cm": 14.5}}}}, "changes": {"from": "HfO2, stress-free", "the polar phase's mean static permittivity": {"r²SCAN+rVV10": 2.1, "r²SCAN": 2.5, "PBEsol": 2.2, "LDA": 1.7, "HSE06": 2.4, "methods_agree_on_the_sign": "yes"}, "the polar phase's e33, in C/m²": {"r²SCAN+rVV10": -0.15, "r²SCAN": -0.33, "PBEsol": -0.14, "LDA": -0.04, "HSE06": -0.41, "methods_agree_on_the_sign": "yes"}, "the polar phase's d33 with its plane clamped, in pm/V": {"r²SCAN+rVV10": -0.48, "r²SCAN": -0.98, "PBEsol": -0.46, "LDA": -0.15, "HSE06": -1.31, "methods_agree_on_the_sign": "yes"}, "the tetragonal phase's mean static permittivity": {"r²SCAN+rVV10": -30.9, "r²SCAN": -73.0, "PBEsol": -35.1, "LDA": -6.3, "HSE06": -37.7, "methods_agree_on_the_sign": "yes"}, "the monoclinic phase's mean static permittivity": {"r²SCAN+rVV10": 1.2, "r²SCAN": 1.3, "PBEsol": 1.2, "LDA": 1.0, "HSE06": 1.4, "methods_agree_on_the_sign": "yes"}}, "r²SCAN+rVV10_structure_of_the_polar_phase": {"cell_A": [[10.444, 0.0, 0.0], [0.0, 9.997, 0.0], [0.0, 0.0, 10.059]], "fractional_positions": {"Ti": "0.9802 0.9959 0.9990; 0.7696 0.4962 0.7475", "Hf": "0.9834 0.9909 0.5000; 0.0149 0.7608 0.7528; 0.0166 0.7599 0.2485; 0.9814 0.4904 0.9971; 0.9839 0.4917 0.5017; 0.0136 0.2581 0.7493; 0.0157 0.2577 0.2504; 0.7670 0.9898 0.7517; 0.7678 0.9923 0.2472; 0.7364 0.7577 0.9997; 0.7341 0.7582 0.4999; 0.7672 0.4904 0.2510; 0.7331 0.2595 0.9978; 0.7351 0.2613 0.5038; 0.4848 0.9896 0.9991; 0.4847 0.9915 0.5002; 0.5150 0.7561 0.7478; 0.5169 0.7577 0.2501; 0.4840 0.4900 0.0007; 0.4844 0.4910 0.5009; 0.5175 0.2604 0.7511; 0.5176 0.2581 0.2514; 0.2653 0.9915 0.7515; 0.2663 0.9896 0.2500; 0.2317 0.7600 0.0015; 0.2330 0.7585 0.5007; 0.2649 0.4914 0.7505; 0.2658 0.4899 0.2488; 0.2339 0.2554 0.9979; 0.2341 0.2584 0.5001", "O": "0.8664 0.8531 0.8739; 0.8826 0.8541 0.6239; 0.8666 0.8543 0.3725; 0.8884 0.8595 0.1196; 0.9303 0.5870 0.8150; 0.8136 0.5871 0.5747; 0.9334 0.5899 0.3214; 0.8170 0.5897 0.0718; 0.8604 0.3602 0.8695; 0.8830 0.3562 0.6249; 0.8685 0.3534 0.3743; 0.8836 0.3517 0.1219; 0.9353 0.0878 0.8263; 0.8178 0.0908 0.5732; 0.9345 0.0886 0.3197; 0.8193 0.0861 0.0631; 0.6168 0.8877 0.8738; 0.6337 0.8955 0.6249; 0.6179 0.8953 0.3742; 0.6357 0.8930 0.1238; 0.6875 0.6482 0.8132; 0.5640 0.6635 0.5649; 0.6844 0.6595 0.3189; 0.5668 0.6603 0.0666; 0.6150 0.3926 0.8773; 0.6376 0.4000 0.6312; 0.6184 0.3950 0.3780; 0.6334 0.3947 0.1266; 0.6832 0.1577 0.8196; 0.5665 0.1637 0.5680; 0.6864 0.1611 0.3190; 0.5680 0.1583 0.0704; 0.3652 0.8539 0.8749; 0.3829 0.8545 0.6257; 0.3678 0.8535 0.3755; 0.3846 0.8541 0.1250; 0.4338 0.5879 0.8180; 0.3155 0.5888 0.5693; 0.4345 0.5871 0.3175; 0.3146 0.5881 0.0682; 0.3649 0.3544 0.8754; 0.3836 0.3549 0.6256; 0.3675 0.3542 0.3754; 0.3834 0.3525 0.1249; 0.4350 0.0886 0.8190; 0.3158 0.0880 0.5681; 0.4349 0.0883 0.3187; 0.3162 0.0872 0.0674; 0.1114 0.8996 0.8809; 0.1321 0.8953 0.6277; 0.1175 0.8951 0.3765; 0.1341 0.8930 0.1271; 0.1817 0.6619 0.8194; 0.0650 0.6616 0.5697; 0.1842 0.6603 0.3185; 0.0653 0.6574 0.0690; 0.1140 0.3937 0.8741; 0.1331 0.3949 0.6248; 0.1167 0.3948 0.3746; 0.1324 0.3881 0.1233; 0.1849 0.1630 0.8148; 0.0653 0.1609 0.5682; 0.1842 0.1608 0.3165; 0.0626 0.1474 0.0641"}}, "notes_on_the_results": {"doubts": ["In every method the tetragonal cell has distorted with the cell's own period, and only 67 to 73% of the Hf and Zr that could have eight bonds keep them. That can halve its permittivity.", "In r²SCAN+rVV10 the tetragonal cell would deform if it were wholly free, so its permittivity is only that of a held cell. The other methods weren't tested for that."]}, "run_times": ["one phase's search with PET-MAD, and its r²SCAN+rVV10 relaxations in our DFT code, 3 runs (96 atoms): 227 to 421 s each on 4 vCPUs (AMD EPYC).", "one phase's search with PET-MAD, and its r²SCAN+rVV10 relaxations in our DFT code, 3 runs (96 atoms): 167 to 474 s each on 8 vCPUs (AMD EPYC).", "r²SCAN+rVV10 relaxations and responses to fields and strains, for 3 phases, in our DFT code (96 atoms): 3,207 s on 16 vCPUs (AMD EPYC).", "the phases relaxed again in r²SCAN, in our DFT code, with steps from PET-MAD (96 atoms): 279 s on 4 vCPUs (AMD EPYC).", "r²SCAN relaxations and responses to fields and strains, for 3 phases, in our DFT code (96 atoms): 3,454 s on 8 vCPUs (AMD EPYC).", "the phases relaxed again in PBEsol, in our DFT code, with steps from PET-MAD (96 atoms): 167 s on 4 vCPUs (AMD EPYC).", "PBEsol relaxations and responses to fields and strains, for 3 phases, in our DFT code (96 atoms): 2,122 s on 8 vCPUs (AMD EPYC).", "the phases relaxed again in LDA, in our DFT code, with steps from PET-MAD (96 atoms): 227 s on 4 vCPUs (AMD EPYC).", "LDA relaxations and responses to fields and strains, for 3 phases, in our DFT code (96 atoms): 1,914 s on 8 vCPUs (AMD EPYC).", "HSE06 relaxations and responses to fields and strains, for 3 phases, in our DFT code (96 atoms): 495 s on one H200."]}